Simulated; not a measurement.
{"formula": "Ra3AsBr3", "space_group": "Pm-3m", "property": "spin–orbit splittings at the band edges", "method": {"name": "r²SCAN with spin–orbit coupling", "program": "dft", "known_error": "In our tests on 11 semiconductors with no atom heavier than tellurium, r²SCAN's split-off energies were typically 5% under the measured ones (in Carrier and Wei, arXiv:cond-mat/0403409), while its gaps are usually too narrow, and its spin splittings have had only one test against measurement (Sakano et al., arXiv:1205.3005)."}, "notes": ["The bands, and so the gap, were made self-consistent with spin–orbit coupling, with no atom moved.", "The crystal has an inversion, which with time reversal keeps every level twofold, so no band's spins are split.", "The remaining notes are on the crystal's structure and ground state.", "Nearly all the compounds of Ra from which the hull is built are copies of like elements' compounds, so a missing competing phase is likelier than usual.", "The gap in r²SCAN+rVV10 is typically 20 to 30% too narrow, by our tests."], "values": {"r²SCAN_gap_without_the_coupling_eV": 1.27, "r²SCAN_gap_with_the_coupling_eV": 1.27, "valence_top_at": "Γ", "conduction_bottom_at": "Γ", "valence_split_off_energy_eV": 0.008, "valence_spin_splitting_meV": 0, "valence_spin_splitting_coefficient_α_eV_Å": 0, "conduction_spin_splitting_meV": 0, "conduction_spin_splitting_coefficient_α_eV_Å": 0}, "structure": {"cell": {"a": 6.775}, "sites": [["Ra", "3c", 0, 0.5, 0.5], ["As", "1b", 0.5, 0.5, 0.5], ["Br", "3d", 0.5, 0, 0]], "relaxed_in": "r²SCAN+rVV10", "starting_structure": "a guess, made by putting other elements into another crystal's structure, with its cell estimated from like compounds, by learned potentials and a fit to DFT's volumes"}, "ground_state": {"method": "r²SCAN+rVV10", "program": "dft", "energy_above_hull_meV_per_atom": 69, "magnetic_order": "none"}, "notes_on_the_results": {"notes": ["Without the coupling, the valence edge at Γ is a threefold level. With it, the edge there is twofold, counting spins, and a fourfold level lies 8.0 meV lower, which is the split-off energy. The coupling has the reverse of its sign in p orbitals, so papers often give this energy a minus sign.", "Without the coupling, the conduction edge at Γ is a threefold level. With it, the second pair of levels there lies 12 meV higher than the first, and the third 12 meV higher. The closest fit to one threefold level has a split-off energy of 12 meV. That doesn't count as a value, since without the coupling another level lies only 83 meV beyond it, and may be among those pairs."]}, "run_times": {"this_property": ["r²SCAN single point, 2 runs (7 atoms): 9 s (32 k-points) and 15 s (128 k-points) on 4 vCPUs (Intel Xeon).", "r²SCAN single point with band energies, 2 runs (7 atoms, 32 k-points): 11 s (bands at 2 k-points) and 17 s (bands at 19 k-points) on 4 vCPUs (Intel Xeon).", "r²SCAN+SOC single point with band energies (7 atoms, 32 k-points, with a search for the band edges over many further k-points): 1.8 min on 16 vCPUs (Intel Xeon).", "Together these used 33 vCPU-minutes."]}}